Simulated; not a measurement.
{"formula": "Li3Cr2PuS6", "space_group": "C2/m", "property": "refractive index and optical absorption", "method": {"name": "r²SCAN by independent particles, moved to HSE06's gap, without excitons, local fields, phonons or spin–orbit coupling", "program": "dft", "known_error": "In our test on PbTe, whose gap spin–orbit coupling nearly closes, this method falsely made it a solar cell of 28% efficiency."}, "notes": ["Spin–orbit coupling, which is left out, splits a partly filled f shell, and may change the gap and this spectrum markedly.", "HSE06 can open a false gap in a magnetic chalcogenide, pnictide or intermetallic compound of V, Cr, Fe, Co or Ni that is really a metal, or make a real gap far too wide: in one of our tests three times the measured one.", "The onsets share the error of HSE06's gap. We have no test on such magnets, and in our tests on four magnetic dioxides of actinides HSE06 missed the measured gap by 0.3 eV on average.", "Coordinates of k are in the reciprocal axes of the conventional cell.", "The remaining notes are on the crystal's structure and ground state.", "A partly filled 5f shell has several states in r²SCAN, and a calculation can end in one that is up to 0.1 eV per atom above the lowest, with another gap and another ranking of the magnetic orders.", "r²SCAN puts the filled 5f levels of plutonium too high and the empty ones too low, so the real gap may be much wider than r²SCAN's.", "The ground state's two gaps alone don't show whether spin–orbit coupling has inverted the bands.", "With spin–orbit coupling a gap in r²SCAN is usually too narrow, unless the bands are inverted, so it needn't be nearer the real one than the gap without.", "r²SCAN can choose the wrong magnetic order, or give one to a crystal that really has none."], "caution": "Some of these results are doubtful; see the notes after them.", "values": {"refractive_index_at_long_wavelengths": 2.65, "electronic_permittivity": 7.03, "refractive_index_at_589_nm": 2.89, "refractive_index_at_589_nm_by_polarisation": {"nearly perpendicular to the ab plane": 2.59, "at 9° from a": 2.91, "along b": 3.15}, "birefringence_at_long_wavelengths": 0.327, "birefringence_at_589_nm": 0.56, "abbe_number": null, "onset_of_direct_absorption_at_1_per_μm_eV": 1.89, "onset_above_band_gap_eV": 0.29, "onset_of_direct_absorption_at_10_per_μm_eV": 1.99, "direct_absorption_at_589_nm_per_μm": 9.9, "efficiency_of_an_ideal_solar_cell_0.5_μm_thick_by_direct_absorption_percent": 20.4}, "structure": {"cell": {"a": 6.301, "b": 10.948, "c": 6.467, "beta": 109.1}, "sites": [["Li", "2a", 0, 0, 0], ["Li", "4g", 0, 0.3329, 0], ["Cr", "4h", 0, 0.1669, 0.5], ["Pu", "2d", 0, 0.5, 0.5], ["S", "4i", 0.213, 0, 0.7385], ["S", "8j", 0.2394, 0.1834, 0.2673]], "relaxed_in": "r²SCAN", "starting_structure": "a calculated one from the Alexandria database"}, "ground_state": {"method": "r²SCAN", "program": "dft", "energy_above_hull_meV_per_atom": 42, "magnetic_order": "ferromagnetic", "kind_of_order_is_decided_in_this_method": false}, "notes_on_the_results": {"notes": ["Spin–orbit coupling takes much of r²SCAN's gap, so this spectrum, which lacks it, may be far from the real one.", "Every transition is moved up by 1.40 eV, which makes the least direct gap 1.88 eV, as in HSE06. The band gap in HSE06 is 1.60 eV, and without phonons nothing is absorbed between the two.", "The transition across r²SCAN's least direct gap, at a point near k = (0.03, 0.28, 0.06), is forbidden or nearly so: its Kane energy 2|p|²/m is under 0.01 eV. The first transition at that point whose mean Kane energy is 1 eV or more lies 2.91 eV higher.", "The polarisations' onsets lie close together: their spread, from where one reaches 1 per μm to where all do, is 0.02 eV.", "Up to 9 eV, the mean ε₂, smoothed by 0.1 eV, has peaks of 3.7 at 2.4 eV, 3.0 at 3.1 eV, 9.7 at 4.9 eV and 7.8 at 5.9 eV.", "Light of 589 nm lies above the direct gap, so the index there is the real part of a complex one, which we haven't tested and which can change fast with the wavelength. The mean index doesn't rise from 656 nm to 486, where it is 3.22 and 2.58, so it has no Abbe number.", "Sunlight (AM1.5G) offers 25.5 mA/cm² above the band gap of 1.60 eV, of which a film 500 nm thick on a mirror, with no reflection at its front, absorbs 17.2 by direct transitions. With only the radiative loss of a perfect absorber with that gap, a film's efficiency would be 20.4%. That is as uncertain as the absorption near the edge.", "The shift exceeds the gap that it corrects, so the strength of the absorption near the edge is uncertain. Where that absorption is strong, the index is uncertain too, even at long wavelengths. In a magnet one shift for all transitions is crude, and those within an ion's own shell, which colour many such crystals, are missing. With Pu, spin–orbit coupling could lower the edge by anything from almost nothing to about 1.2 eV, and no value from this spectrum is corrected for that. If p, d or f levels of Pu form a band edge, spin–orbit coupling mixes them, which can brighten a weak or forbidden transition, though not one that parity forbids. r²SCAN misplaces the f levels of Pu, so the transitions from or to them are unreliable.", "The remaining notes are on the crystal's structure and ground state.", "The ground state's moments on plutonium are the spins alone, without the orbital moments that spin–orbit coupling brings. The real moments on plutonium, and their order, may be quite different, or they may vanish.", "The magnetic order is undecided, since the lowest states are too close to rank with confidence.", "The gap depends on the order: in r²SCAN and on the same k-points, another state, with opposed spins and no net moment, has a gap that is 0.19 eV wider."]}, "run_times": {"this_property": ["HSE06 single point with band energies, 2 runs (12 atoms, 36 k-points, bands at 5 k-points, spin-polarised): 3.6 to 3.9 min each on 16 vCPUs (Intel Xeon).", "PBEsol+U single point, 3 runs (12 atoms, 18 k-points, spin-polarised): 23 to 64 s each on 4 vCPUs (Intel Xeon), summing to 1.9 min.", "PBEsol+U search for the lowest filling of the orbitals (12 atoms, 18 k-points, spin-polarised, light settings): 99 s on 4 vCPUs (Intel Xeon).", "r²SCAN single point with independent-particle optics, 2 runs (12 atoms, 192 k-points, spin-polarised): 75 s (1 k-point for the optics, 37 empty bands) and 4.9 min (65 empty bands, k·p interpolation between the k-points) on 16 vCPUs (Intel Xeon).", "Together these used 3.8 vCPU-hours."]}}